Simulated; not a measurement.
{"formula": "ErBi2O4Cl", "space_group": "P4/mmm", "property": "point defect", "of": {"defect": "Cr on Er's site"}, "method": {"name": "r²SCAN supercell at one k-point, searched from several starting structures in PBEsol, corrected for its size, and set against HSE06's band edges", "program": "VASP 6.6.1, with our DFT code for the band edges and the permittivity, and pydefect 0.10.1 for the correction", "known_error": "Twenty-nine levels of Ti to Cu, nearly all in tetrahedral semiconductors, were 0.2 eV from measured ones on average, but both in gaps of over 3.5 eV were 0.8 too high; formation energies were 0.5 eV off for Schottky and Frenkel pairs, nearly all in halides, and a like calculation of neutral oxygen vacancies was 0.8 eV off."}, "notes": ["Charges from +3 to −1 were calculated, in a supercell of 64 atoms whose images lie 10.9 Å apart. There, at one mean-value k-point, away from Γ, VASP relaxed 26 defect structures with PBEsol, and then, with r²SCAN, the best at each charge that the defect held. A relaxation stops, often at its first step in the second functional, once it is predicted to gain under 4 meV more in the first or 8 meV in the second, and that gain is counted. One that runs out of steps may have up to 50 meV left. The size correction (after Kumagai and Oba) uses a static permittivity of 17 to 27 by axis.", "The remaining notes are on the crystal's structure and ground state.", "Er is calculated as trivalent, with its 4f electrons held in the core, so their moment and levels are left out. Its PAW file is pslibrary's, regenerated with an added f projector that was set by agreement with VASP.", "The gap in r²SCAN is typically 20 to 30% too narrow, by our tests.", "With spin–orbit coupling a gap in r²SCAN is usually too narrow, so it needn't be nearer the real one than the gap without.", "The ground state's values with spin–orbit coupling are our DFT code's without it, plus the changes that VASP finds in r²SCAN, since our DFT code can't add it with our PAW files that hold 4f electrons in the core."], "caution": "Some of these results are doubtful; see the notes after them.", "values": {"host_band_gap_eV": 2.45, "stable_charges": [3, 2, 1, 0], "transition_levels": [{"charges": "+3/+2", "above_valence_band_eV": 0.23, "below_conduction_band_eV": 2.22}, {"charges": "+2/+1", "above_valence_band_eV": 0.95, "below_conduction_band_eV": 1.5}, {"charges": "+1/0", "above_valence_band_eV": 1.15, "below_conduction_band_eV": 1.3}], "formation_energy_with_fermi_level_at_valence_band_top_eV": {"+3": -0.74, "+2": -0.51, "+1": 0.44, "0": 1.58}, "formation_energy_with_fermi_level_in_mid_gap_eV": 1.58, "growth_for_these_energies": {"favours_the_defect": "most", "chemical_potentials_from_elements_at_0_K_eV": {"Cr": -2.78, "Er": -7.21}, "in_equilibrium_with": ["solid Bi₄O₅Cl₂ (structure by analogy)", "solid Cr₂O₃ from the Materials Project"]}, "unpaired_electrons_outside_4f_shells": {"+3": 0, "+2": 1, "+1": 2, "0": 3}, "capture_of_a_carrier": {"charge_before": 1, "captures": "electron", "zero_phonon_line_eV": 1.3, "relaxation_energy_eV": 1.32, "mean_phonon_energy_meV": 44, "huang_rhys_factor": null, "classical_barrier_to_nonradiative_capture_eV": 0.0, "emission_peak_if_radiative_eV": null, "emission_width_at_300_K_eV": null}}, "structure": {"cell": {"a": 3.84, "c": 8.956}, "sites": [["Er", "1a", 0, 0, 0], ["Bi", "2h", 0.5, 0.5, 0.2761], ["O", "4i", 0, 0.5, 0.1513], ["Cl", "1b", 0, 0, 0.5]], "relaxed_in": "r²SCAN", "starting_structure": "a measured one from the Crystallography Open Database"}, "ground_state": {"method": "r²SCAN", "program": "our DFT code", "energy_above_hull_meV_per_atom": 0, "magnetic_order_without_4f_moments": "none"}, "notes_on_the_results": {"notes": ["Aligned by the mean electrostatic potential, HSE06's valence-band top lies 0.45 eV below r²SCAN's, and its conduction-band bottom 0.14 eV above r²SCAN's, whose gap is 1.86 eV with the supercell's settings. These values leave out spin–orbit coupling, which narrows the ground state's gap by 0.16 eV. The 4f electrons of Er are held in the core, so any band edge, level or trapping that they would bring is left out. Unless it is said below, a deep level stays put while those edges move, so its depth changes by that edge's shift.", "At a charge of +3, it has 5 O at 1.57 to 1.93 Å, where Er had 8 O at 2.35 Å (of which 3 O are now 3.29 to 3.43 Å away), and lies 1.0 Å off the site, and one O atom has moved 1.3 Å towards the defect's site. At a charge of +2, with one unpaired electron and 79% of the atoms' spin on one Cr, it has 5 O at 1.59 to 1.94 Å, where Er had 8 O at 2.35 Å (of which 3 O are now 3.22 to 3.33 Å away), and lies 0.8 Å off the site, and one O atom has moved 1.2 Å towards the defect's site. At a charge of +1, with two unpaired electrons and 87% of the atoms' spin on one Cr, it has 6 O at 1.95 to 2.09 Å, where Er had 8 O at 2.35 Å (of which 2 O are now 3.09 Å away), and lies 0.5 Å off the site. At a charge of 0, with three unpaired electrons and 92% of the atoms' spin on one Cr, it has 6 O at 2.05 to 2.13 Å, where Er had 8 O at 2.35 Å (of which 2 O are now 2.76 Å away).", "At a charge of +1 the defect can capture an electron from the conduction-band bottom, which frees 1.30 eV. The atoms then move, by 14.6 amu^½ Å in mass-weighted distance, and give 1.32 eV to phonons, which is more than that, so it gives off no light. Of that relaxation, 0.29 eV is the correction for the cell's size, mostly for the ions' polarisation beyond it. The motion and its forces are only those within the cell. By the forces that set off that motion, the phonons' mean energy is 44 meV, and so the Huang–Rhys factor is 30. The two states' parabolas cross 0.00 eV up, which is the classical barrier to capture without light. Any error in HSE06's gap passes into these energies. Stiff modes rule the phonons' mean energy, and far softer ones the atoms' motion, so that Huang–Rhys factor can't be trusted. This isn't the light of a transition within Cr's own d or f shells, which wasn't calculated. In our tests in GaN, this method's emission peaks were 0.15 to 0.9 eV too low.", "Where Cr has a partly filled d or f shell, its levels are less sure, since r²SCAN misplaces such a shell. That near the valence-band top, and at so high a charge, (+3/+2) may not lie in the gap at all, given the error of the correction for the cell's size.", "With the Fermi level at the valence-band top, the formation energy is 6.74 eV at a charge of −1. By these runs that charge is never stable, and in a larger cell the defect may not keep it.", "Cl₂ and O₂ are taken as no richer than at 1000 K and 1 bar, and all else is at 0 K. With the Fermi level less than 0.26 eV above the valence-band top its energy is below zero, so it would form until it had pushed the Fermi level back.", "The level (+3/+2) lies inside r²SCAN's own valence band, and would leave the gap if it moved with that edge to HSE06's. The charge +1 is stable by only 0.10 eV, which is within this method's error, so it may not be stable at all. Only the nearest neighbours are listed, so longer bonds may be left out. In such a compound of Bi, HSE06's gap may be too wide as well as too narrow, and the levels' depths err with it. The edges' error also passes into the formation energies of charged states, and of those with a shallow or localised carrier.", "The remaining notes are on the crystal's structure and ground state.", "The ground state's band edges weren't searched for again with spin–orbit coupling, so its gap with that may be too wide."]}, "run_times": {"this_property": ["Our DFT code, r²SCAN single point, 2 runs (8 atoms): 7 s (72 k-points) and 8 s (294 k-points) on 4 vCPUs (AMD EPYC).", "Our DFT code, HSE06 single point with band energies (8 atoms, 72 k-points, bands at 2 k-points): 31 s on 16 vCPUs (AMD EPYC).", "Our DFT code, r²SCAN single point with band energies (8 atoms, 128 k-points, bands at 4 k-points): 10 s on 4 vCPUs (AMD EPYC).", "Our DFT code, r²SCAN DFPT Γ-point phonons, permittivity and Born charges with their ground state (8 atoms, 100 k-points, 400-point k-mesh for the field's response in a reduced basis, 1,176-point k-mesh for the sum of the electric susceptibility): 99 s on 16 vCPUs (AMD EPYC).", "pydefect, finite-size charge corrections, 26 runs: 2 to 4 s each on 4 vCPUs (AMD EPYC), summing to 65 s.", "Its runs, timed or not, include those on the perfect crystal, and any on an element, but not those behind its hull of competing phases."]}}